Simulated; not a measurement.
{"formula": "V3WTe7Se", "space_group": "R3m", "property": "magnetic moments under pressure", "method": {"name": "r²SCAN+rVV10, from cells of slightly less and more volume with the shape and atoms relaxed, at 0 K", "program": "dft", "known_error": "In our tests of r²SCAN on three strongly magnetic metals, the net moment's fall with pressure was within 12% of the measured one in two of them, but three times too small in YFe₂, and in 29 crystals whose d ln m/d ln V was 1 or more, another meta-GGA found no magnetic order in half, and typically differed by a factor of two in the rest."}, "notes": ["Its molecules, chains or layers are only weakly bound to one another, so the modulus, and any slope per GPa, is rough.", "The values leave out spin–orbit coupling.", "The remaining notes are on the crystal's structure and ground state.", "Without a U, r²SCAN+rVV10 can turn an insulating sulfide or selenide with moments into a metal, as r²SCAN did GaV₄S₈ in our tests, though most such metals had no gap in HSE06 either.", "r²SCAN+rVV10 can give a metal moments that are too large, or that the real one lacks, and can choose the wrong order."], "caution": "The crystal's structure or ground state is in some doubt; see the notes after the results.", "structure": {"cell": {"a": 3.565, "c": 82.551}, "sites": [["V", "3a", 0, 0, 0], ["V", "3a", 0, 0, 0.2481], ["V", "3a", 0, 0, 0.5042], ["W", "3a", 0, 0, 0.7525], ["Te", "3a", 0, 0, 0.0642], ["Te", "3a", 0, 0, 0.1075], ["Te", "3a", 0, 0, 0.3122], ["Te", "3a", 0, 0, 0.3545], ["Te", "3a", 0, 0, 0.6032], ["Te", "3a", 0, 0, 0.8164], ["Te", "3a", 0, 0, 0.8586], ["Se", "3a", 0, 0, 0.564]], "relaxed_in": "r²SCAN+rVV10", "starting_structure": "a calculated one, made by putting other elements into a structure from the Materials Project or the Crystallography Open Database and relaxing it with the learned potential PET-OMat"}, "values": {"log_moment_slope_with_log_volume": 0.52, "hydrostatic_bulk_modulus_GPa": 31.1}, "ground_state": {"method": "r²SCAN+rVV10", "program": "dft", "energy_above_hull_meV_per_atom": 125, "magnetic_order": "ferrimagnetic", "kind_of_order_is_decided_in_this_method": false}, "notes_on_the_results": {"notes": ["With 2% less and more volume (steps of 0.02 in ln V), and the shape and atoms relaxed, in the same magnetic order, the pressure changes by +0.69 and −0.55 GPa, which is a bulk modulus of 31.1 GPa. Each 1% of volume changes a by 0.14% and c by 0.72%.", "The integral of the spin density's size, which is 0.44 μB per atom, changes by −1.08% when squeezed and by +1.01% when stretched, so d ln m/d ln V is 0.52. The net moment changes by +0.008 and 0.000 μB per formula unit.", "The remaining notes are on the crystal's structure and ground state.", "The magnetic order is undecided, since the lowest states are too close to rank with confidence.", "The V ions lie on a symmetry axis and, by a rough count from the net moment, may have their d level partly filled, and no run started from a Jahn–Teller distortion that alternates from ion to ion. So r²SCAN+rVV10 could have missed a gap that needs such a distortion, or an order of the orbitals or charges."]}, "run_times": {"this_property": ["r²SCAN+rVV10 relaxation in a fixed cell, 5 runs (12 atoms, 400 k-points, spin-polarised): from 73 s (3 steps) to 2.8 min (5 steps) on 16 vCPUs (Intel Xeon), summing to 8.9 min."]}}